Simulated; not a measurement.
{"formula": "SrSnTa2O7", "space_group": "I-4m2", "property": "Seebeck coefficient against doping and temperature", "of": {"carriers": "electrons"}, "method": {"name": "Boltzmann equation at a constant relaxation time, on r²SCAN's bands with spin–orbit coupling", "program": "The DFT code and BoltzTraP2 26.3.1", "known_error": "In our tests on 18 doped crystals with gaps under 1 eV in r²SCAN, it missed 76 measured coefficients by 24 μV/K in the median, and nine in ten by under 100. Our checks add no k-points between the lines that a note describes, so a value can occasionally be off by several times what they show, above all where many bands cross near an edge, as in a supercell."}, "notes": ["Each mass is that of one parabolic band with as many electrons and the same conductivity or Seebeck coefficient. Those are of the electrons alone, and count the undoped crystal's own among them.", "While one sign of carrier conducts, the coefficient depends on how the relaxation time changes with energy, and not on its length. The second set of values has scattering in proportion to the density of states, which in doped crystals missed measurements by more, nearly always falling short, and sometimes had the wrong sign.", "The highest power factor is sought among the dopings of 10¹⁷ to 10²¹ per cm³ that give the coefficient the carriers' own sign, and leave the Fermi level within 0.5 eV of the gap.", "Doping only moves the Fermi level in the static crystal's bands, which is crude at 10²¹ per cm³. Phonon drag and polarons are left out, and whether the crystal can be so doped or so heated isn't calculated."], "caution": "Some of these results are doubtful; see the notes after them.", "structure": {"cell": {"a": 3.952, "c": 20.946}, "sites": [["Sr", "2a", 0, 0, 0], ["Sn", "2c", 0, 0.5, 0.25], ["Ta", "4e", 0, 0, 0.4007], ["O", "2b", 0, 0, 0.5], ["O", "4e", 0, 0, 0.3099], ["O", "4f", 0, 0.5, 0.0915], ["O", "4f", 0, 0.5, 0.5879]], "relaxed_in": "r²SCAN", "starting_structure": "a calculated one from the Alexandria database"}, "values": {"net_doping_per_cm3": [1e+18, 1e+19, 1e+20, 1e+21], "seebeck_coefficient_microvolt_per_K": {"300 K": [-474, -276, -98, -19], "600 K": [-549, -357, -171, -37], "900 K": [-339, -395, -215, -55]}, "seebeck_coefficient_with_scattering_by_density_of_states_microvolt_per_K": {"300 K": [-461, -262, -65, -14], "600 K": [-516, -320, -128, -28], "900 K": [-382, -359, -175, -40]}, "seebeck_coefficient_by_axis_microvolt_per_K": {"a": {"300 K": [-474, -276, -98, -19], "600 K": [-549, -357, -171, -37], "900 K": [-339, -395, -215, -55]}, "c": {"300 K": [null, -200, -49, -34], "600 K": [-478, -285, -114, -101], "900 K": [-216, -346, -192, -273]}}, "conductivity_over_relaxation_time_1e18_per_ohm_m_s": {"300 K": [0.06, 0.59, 5.8, 48], "600 K": [0.058, 0.57, 5.6, 47], "900 K": [0.14, 0.57, 5.4, 46]}, "conductivity_over_relaxation_time_by_axis_1e18_per_ohm_m_s": {"a": {"300 K": [0.089, 0.89, 8.7, 72], "600 K": [0.087, 0.86, 8.4, 71], "900 K": [0.2, 0.85, 8.1, 69]}, "c": {"300 K": [null, 0.00053, 0.0024, 0.011], "600 K": [3.2e-05, 0.0003, 0.002, 0.013], "900 K": [5.9e-05, 0.00023, 0.0018, 0.021]}}, "undoped_seebeck_coefficient_microvolt_per_K": {"600 K": -306, "900 K": -228}, "undoped_seebeck_coefficient_with_scattering_by_density_of_states_microvolt_per_K": {"600 K": -471, "900 K": -316}, "undoped_seebeck_coefficient_by_axis_microvolt_per_K": {"a": {"600 K": -306, "900 K": -229}, "c": {"600 K": -365, "900 K": -72}}, "undoped_conductivity_over_relaxation_time_1e18_per_ohm_m_s": {"600 K": 0.0068, "900 K": 0.11}, "undoped_conductivity_over_relaxation_time_by_axis_1e18_per_ohm_m_s": {"a": {"600 K": 0.01, "900 K": 0.17}, "c": {"600 K": 3.3e-06, "900 K": 5.1e-05}}, "undoped_carriers_of_each_sign_per_cm3": {"600 K": 8.4e+16, "900 K": 1.5e+18}, "fermi_level_above_the_conduction_band_bottom_eV": {"300 K": [-0.09, -0.02, 0.08, 0.42], "600 K": [-0.22, -0.1, 0.05, 0.42], "900 K": [-0.31, -0.19, 0.02, 0.41]}, "conductivity_mass_in_electron_masses": {"300 K": [0.47, 0.47, 0.49, 0.59], "600 K": [0.49, 0.49, 0.5, 0.6], "900 K": [0.51, 0.51, 0.52, 0.61]}, "seebeck_mass_in_electron_masses": {"300 K": [0.86, 0.84, 0.76, 0.62], "600 K": [0.8, 0.8, 0.8, 0.62], "900 K": [0.79, 0.79, 0.78, 0.62]}, "highest_power_factor_over_relaxation_time_1e10_W_per_m_K2_s": {"300 K": 6.1, "600 K": 17, "900 K": 28}, "doping_at_that_power_factor_per_cm3": {"300 K": 4e+19, "600 K": 2e+20, "900 K": 2e+20}, "seebeck_coefficient_at_that_power_factor_microvolt_per_K": {"300 K": -158, "600 K": -132, "900 K": -153}, "gap_of_these_bands_eV": 0.74}, "ground_state": {"method": "r²SCAN", "program": "dft", "energy_above_hull_meV_per_atom": 126, "magnetic_order": "none"}, "notes_on_the_results": {"notes": ["The undoped crystal's own electrons and holes change the coefficient by 10 μV/K or more up to 10¹⁹ per cm³ at 900 K, and the second set's often at heavier doping and lower temperature too. Those values hang on the gap, and on giving electrons and holes the same relaxation time. r²SCAN usually makes a gap too narrow. HSE06 gives these bands a gap of 1.33 eV.", "The bands have a gap of 0.74 eV, against a gap of 0.76 eV without spin–orbit coupling.", "Within 0.3 eV of their bottom, the conduction bands have minima at Γ (one valley) and at the zone-boundary point k = (0, 0, 1) (one valley, 0.13 eV higher). Here k is in the reciprocal axes of the conventional cell. Valleys with a barrier of under 15 meV between them count as one. Where two bands cross, the interpolation can make the crossing look like a valley.", "The sums count the calculated bands' states within 1.2 eV of the band edges, with BoltzTraP2's limit on the Fermi function's argument (fd._FD_XMAX) set to 60. For the second set, our script finds the mean squared velocity at each energy in bins of 0.005 meV, on up to eight randomly shifted k-meshes.", "BoltzTraP2 interpolated the bands from 331 k-points that symmetry leaves distinct, and misses further points near the edges by about 1 meV. The crystal's lattice planes lie up to 10.5 Å apart, so each k-point near a band edge was put on a line of 16 across the zone, at right angles to those planes. As a check, the sums were repeated with lines of half as many, and with a Fourier series that is smoother from one line to the next, each time with other random shifts. That changes the given tables of Seebeck coefficients and conductivities by 5% or less, with a coefficient's size taken as at least 86 μV/K and at most 500. Any that it changes by over 5%, or doesn't give, is null, as is an axis's coefficient wherever its conductivity is. So is any mass or power factor that rests on one, or itself changes by over 10%, or whose best doping isn't settled.", "The undoped values hang on the gap, and the coefficient above all on the assumption that electrons and holes have the same relaxation time. At 600 K they hold only for a perfect crystal, since a real one's defects can outnumber so few carriers. At 300 K so few carriers cross the gap that they aren't given.", "The values without an axis are for grains of all orientations side by side. It can conduct under 5% as well along c as it does at best, so the coefficient there is of little use, and a few carriers of the other sign can set it.", "The remaining notes are on the crystal's structure and ground state.", "At its size, the gap in r²SCAN is typically 20 to 40% too narrow, by our tests, and can be under half the real one."]}, "run_times": {"this_property": ["r²SCAN+SOC single point with band energies, 3 runs (11 atoms, 128 k-points): from 18 s (bands at 35 k-points) to 28 s (bands at 84 k-points) on 16 vCPUs (Intel Xeon), summing to 70 s.", "r²SCAN+SOC single point with band energies (11 atoms, 128 k-points, bands at 199 k-points): 3.5 min on 4 vCPUs (Intel Xeon).", "BoltzTraP2, band interpolation and Boltzmann transport, 3 runs (11 atoms, 10 bands): from 11 s (188 irreducible k-points) to 13 s (331 irreducible k-points) on 4 vCPUs (AMD EPYC), summing to 36 s.", "BoltzTraP2, band interpolation and search for valleys (11 atoms, 10 bands, 138 irreducible k-points): 2 s on 4 vCPUs (Intel Xeon).", "Together these used 35 vCPU-minutes."]}}